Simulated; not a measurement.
{"formula": "Nb2ZnIn", "space_group": "P4/mmm", "property": "relaxed structure and formation energy", "method": {"name": "r²SCAN", "program": "dft", "known_error": "On alloys and other crystals with few anions or none in our tests, it missed measured formation enthalpies by 0.05 eV per atom and volumes by 1.5% on average. Its competing phases and elements may have used any of our builds. Put on one zero, their energies agreed within 0.13 meV per atom in nine of ten, but about one magnetic run in fifty ended in another state."}, "notes": ["A learned potential took the relaxation's first steps, and DFT finished it. No distortion of lower symmetry was looked for, except any that an order of spins or orbitals brings, so the crystal may be unstable against one.", "The hull is built from a list of measured and predicted phases of these elements, in the same method. Most of those were relaxed by a learned potential and then loosely by DFT, which in a few left the potential's cell as it was.", "In our tests the cohesive energies of 22 transition metals missed by 0.4 eV per atom on average, and a compound carries its elements' errors in proportion.", "The states at the Fermi level are averaged over about 0.1 eV.", "The formation energy is relative to bcc Nb, hcp Zn and tetragonal In.", "Our list of phases has no other structure of this formula, so none was compared."], "structure": {"cell": {"a": 3.998, "c": 4.425}, "sites": [["Nb", "2e", 0, 0.5, 0.5], ["Zn", "1a", 0, 0, 0], ["In", "1c", 0.5, 0.5, 0]], "relaxed_in": "r²SCAN", "before_relaxation": {"source": "a calculated one from the Alexandria database", "space_group": "P4/mmm", "cell": {"a": 4.022, "c": 4.46}, "sites": [["Nb", "2e", 0, 0.5, 0.5], ["Zn", "1a", 0, 0, 0], ["In", "1c", 0.5, 0.5, 0]]}}, "values": {"formation_energy_eV_per_atom": -0.102, "energy_above_hull_meV_per_atom": 51, "cohesive_energy_eV_per_atom": 4.29, "band_gap_eV": 0.0, "states_at_fermi_level_per_eV_per_atom": 0.36, "unenhanced_sommerfeld_coefficient_mJ_per_K2_per_mol_of_atoms": 0.85, "density_g_per_cm3": 8.59, "volume_Å3_per_atom": 17.68, "magnetic_order": "none", "dimensions_of_bonding": 3, "is_polar": false, "nearest_neighbours_Å": {"Nb–Nb": 2.83, "Zn–In": 2.83}, "neighbours": {"Nb": "4 Nb at 2.83 Å, 4 Zn at 2.98 Å and 4 In at 2.98 Å [cuboctahedron]", "Zn": "4 In at 2.83 Å and 8 Nb at 2.98 Å [cuboctahedron]", "In": "4 Zn at 2.83 Å and 8 Nb at 2.98 Å [cuboctahedron]"}, "shortest_distances_of_other_pairs_Å": {"Zn–Zn": 4.0, "In–In": 4.0}, "lowest_mixture_of_other_formulas": [{"formula": "Nb6Zn7", "space_group": "R-3m", "share_of_atoms": 0.464, "formation_energy_eV_per_atom": -0.204, "structure_is_from": "the Materials Project"}, {"formula": "Nb3In", "space_group": "P4/mmm", "share_of_atoms": 0.286, "formation_energy_eV_per_atom": -0.085, "structure_is_from": "Alexandria"}, {"formula": "Nb2In5", "space_group": "P4/mbm", "share_of_atoms": 0.25, "formation_energy_eV_per_atom": -0.135, "structure_is_by_analogy": true}], "energy_above_that_mixture_meV_per_atom": 51}, "notes_on_the_results": {"notes": ["No lower state came from starting with parallel spins."]}, "run_times": {"relaxation_and_ground_state": ["The learned potential PET-MAD, first guess at the structure, which DFT may not use (4 atoms): 12 s on 4 vCPUs (AMD EPYC).", "r²SCAN single point, 4 runs (4 atoms): from 3 s (490 k-points, light settings) to 6 s (128 k-points, spin-polarised) on 4 vCPUs, summing to 19 s.", "r²SCAN relaxation (4 atoms, 588 k-points, 4 steps): 8 s on 4 vCPUs (Intel Xeon).", "r²SCAN relaxation (4 atoms, 2,880 k-points, 4 steps): 12 s on 16 vCPUs (Intel Xeon).", "r²SCAN single point with band energies (4 atoms, 588 k-points, bands at 273 k-points): 5 s on 4 vCPUs (AMD EPYC).", "Together these used 6.1 vCPU-minutes."]}}